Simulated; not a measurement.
{"formula": "C19H11BrN2O3", "space_group": "P-1", "property": "orbital make-up of the electronic states", "method": {"name": "r²SCAN+rVV10, with Löwdin's projections of the states", "program": "our DFT code", "known_error": "In our tests on 61 crystals, our DFT code and VASP agreed within 0.05 eV on a centre and 1 point on a share nine times in ten, but another choice of orbitals often changes a share by 10 to 60% of itself, and typically moves a centre by 0.1 eV, or by 0.3 for an early metal's d and 0.7 for a metal's p."}, "notes": ["Our DFT code projects the states on free atoms' orbitals, made orthogonal by Löwdin's method, and our own script averages over energy, so counts and shares are approximate.", "A shell's centre is the mean energy of the middle 80% of its filled states, over all its element's atoms, and its marks are the means around their 10% and 90% points. Its count includes its share of the bonds, so a formally empty shell has one too.", "What a shell has below the lowest energy that is counted, as in the 2s bands of N, O and F, is left out, so its count can be short.", "Energies are from the valence-band top, and states are counted down to −12 eV. A shell may have gaps between its marks, so its centre is a mean and needn't be a level. Weight in a distant band can pull a mark far out, and the centre too.", "The shares of the highest filled and the lowest empty state are means over any states that are degenerate with them. Those within 0.3 eV can differ, since a flatter band nearby can outweigh that state.", "The rest of the states lies in shells that aren't named, such as most elements' outer s, or in no orbital, as between the atoms.", "These states are calculated without spin–orbit coupling, which would split Br 4p.", "The remaining notes are on the crystal's structure and ground state.", "In a crystal of molecules, the gap in r²SCAN+rVV10 was typically 35 to 45% narrower than by G₀W₀ in our tests."], "structure": {"cell": {"a": 7.794, "b": 10.825, "c": 11.218, "alpha": 114.68, "beta": 104.76, "gamma": 98.27}, "sites": [["C", "2i", 0.0397, 0.3197, 0.304], ["C", "2i", 0.0431, 0.9662, 0.7688], ["C", "2i", 0.0457, 0.3224, 0.637], ["C", "2i", 0.0673, 0.4654, 0.3377], ["C", "2i", 0.0706, 0.4707, 0.6554], ["C", "2i", 0.0649, 0.3553, 0.8782], ["C", "2i", 0.1347, 0.1071, 0.253], ["C", "2i", 0.1372, 0.7552, 0.7178], ["C", "2i", 0.1455, 0.3264, 0.7755], ["C", "2i", 0.1595, 0.7503, 0.4178], ["C", "2i", 0.1769, 0.2492, 0.2895], ["C", "2i", 0.1546, 0.3572, 1.0031], ["C", "2i", 0.1801, 0.8983, 0.7548], ["C", "2i", 0.2223, 0.8959, 0.4665], ["C", "2i", 0.2454, 0.5489, 0.6679], ["C", "2i", 0.2898, 0.6772, 0.411], ["C", "2i", 0.3172, 0.2997, 0.7997], ["C", "2i", 0.3259, 0.3301, 0.0284], ["C", "2i", 0.4035, 0.3015, 0.925], ["H", "2i", 0.0702, 0.6263, 0.1402], ["H", "2i", 0.0739, 0.0771, 0.7955], ["H", "2i", 0.1076, 0.2646, 0.5611], ["H", "2i", 0.0892, 0.3778, 0.0812], ["H", "2i", 0.2402, 0.0521, 0.2431], ["H", "2i", 0.3145, 0.3082, 0.3087], ["H", "2i", 0.3177, 0.9535, 0.7699], ["H", "2i", 0.3804, 0.2743, 0.7205], ["H", "2i", 0.3956, 0.331, 0.1255], ["H", "2i", 0.4547, 0.3442, 0.5706], ["H", "2i", 0.466, 0.1713, 0.5247], ["O", "2i", 0.2413, 0.5335, 0.3604], ["O", "2i", 0.2715, 0.6888, 0.6993], ["O", "2i", 0.3748, 0.5012, 0.6505], ["N", "2i", 0.2793, 0.0169, 0.507], ["N", "2i", 0.4717, 0.7276, 0.4508], ["Br", "2i", 0.366, 0.7432, 0.0482]], "relaxed_in": "r²SCAN+rVV10", "starting_structure": "a measured one from the Crystallography Open Database"}, "values": {"filled_shells": {"C 2p": {"electrons_per_atom": 2.6, "centre_eV": -5.3, "lower_mark_eV": -9.9, "upper_mark_eV": -1.3}, "H 1s": {"electrons_per_atom": 0.6, "centre_eV": -6.26, "lower_mark_eV": -10.0, "upper_mark_eV": -3.5}, "O 2p": {"electrons_per_atom": 4.2, "centre_eV": -5.12, "lower_mark_eV": -9.1, "upper_mark_eV": -1.8}, "N 2p": {"electrons_per_atom": 3.8, "centre_eV": -4.55, "lower_mark_eV": -8.9, "upper_mark_eV": -1.0}, "Br 4p": {"electrons_per_atom": 5.1, "centre_eV": -2.63, "lower_mark_eV": -5.7, "upper_mark_eV": -1.1}}, "shares_within_0.3_eV_of_the_valence_band_top_percent": {"C 2p": 54, "N 2p": 38, "O 2p": 3, "H 1s": 2, "Br 4p": 1, "the rest": 2}, "shares_within_0.3_eV_of_the_conduction_band_bottom_percent": {"C 2p": 79, "O 2p": 14, "N 2p": 3, "the rest": 3}, "shares_of_the_highest_filled_state_percent": {"C 2p": 54, "N 2p": 39, "H 1s": 2, "O 2p": 2, "Br 4p": 1, "the rest": 2}, "shares_of_the_lowest_empty_state_percent": {"C 2p": 80, "O 2p": 13, "N 2p": 3, "the rest": 3}}, "ground_state": {"method": "r²SCAN+rVV10", "program": "our DFT code", "energy_above_hull_meV_per_atom": 298, "magnetic_order": "none"}, "notes_on_the_results": {"notes": ["The remaining notes are on the crystal's structure and ground state.", "Its volume ends 8% smaller than in the measured structure from which it began. The calculation leaves out thermal and zero-point expansion."]}, "run_times": {"this_property": ["Our DFT code, r²SCAN+rVV10 single point with density of states (72 atoms, 36 k-points, 288-point k-mesh for the density of states): 4.7 min on 16 vCPUs (Intel Xeon)."]}}